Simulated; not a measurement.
{"formula": "In4Bi", "space_group": "C2/m", "property": "relaxed structure and formation energy", "method": {"name": "r²SCAN+rVV10", "program": "dft"}, "notes": ["The hull is built from a list of measured and predicted phases of these elements, in the same method. Most of those were relaxed by a learned potential and then loosely by DFT, which in a few left the potential's cell as it was.", "Without spin–orbit coupling, which lowers free atoms of Tl, Pb, Bi and Po, the cohesive energy is too high.", "The states at the Fermi level are averaged over about 0.1 eV.", "A label such as In1 counts that element's sites, in the structure's order.", "The formation energy is relative to fcc In and rhombohedral Bi."], "structure": {"cell": {"a": 9.786, "b": 4.546, "c": 7.472, "beta": 123.98}, "sites": [["In", "4i", 0.1914, 0, 0.5814], ["In", "4i", 0.4028, 0, 0.2142], ["Bi", "2a", 0, 0, 0]], "relaxed_in": "r²SCAN+rVV10", "before_relaxation": {"source": "a calculated one from the Alexandria database", "space_group": "C2/m", "cell": {"a": 9.83, "b": 5.003, "c": 7.138, "beta": 125.11}, "sites": [["In", "4i", 0.1938, 0, 0.5851], ["In", "4i", 0.4027, 0, 0.2094], ["Bi", "2a", 0, 0, 0]]}}, "values": {"formation_energy_eV_per_atom": 0.025, "energy_above_hull_meV_per_atom": null, "cohesive_energy_eV_per_atom": 2.6, "band_gap_eV": 0.0, "states_at_fermi_level_per_eV_per_atom": 0.42, "unenhanced_sommerfeld_coefficient_mJ_per_K2_per_mol_of_atoms": 0.98, "density_g_per_cm3": 8.05, "volume_Å3_per_atom": 27.57, "magnetic_order": "none", "formation_energy_with_spin_orbit_eV_per_atom": 0.022, "band_gap_with_spin_orbit_eV": 0.0, "states_at_fermi_level_with_spin_orbit_per_eV_per_atom": 0.41, "dimensions_of_bonding": 3, "is_polar": false, "nearest_neighbours_Å": {"In–In": 3.09, "In–Bi": 3.21}, "neighbours": {"In1": "8 In at 3.09 to 3.47 Å and 3 Bi (1 at 3.65 and 2 at 3.68 Å)", "In2": "8 In at 3.15 to 3.69 Å and 3 Bi (2 at 3.21 and 1 at 3.32 Å)", "Bi": "12 In at 3.21 to 3.68 Å [distorted cuboctahedron]"}, "lowest_mixture_of_other_formulas": null, "energy_above_that_mixture_meV_per_atom": null}, "notes_on_the_results": {"notes": ["DFT reaches this structure both by itself and after a learned potential has taken the relaxation's first steps. No distortion of lower symmetry was looked for, except any that an order of spins or orbitals brings, so the crystal may be unstable against one.", "The values with spin–orbit coupling rest on a further run, with no atom moved. All the others leave it out. The coupling's change in the states at the Fermi level is only rough, above all near a band's edge, since its tetrahedra aren't corrected for the bands' curvature.", "Another structure of this formula, one from the Materials Project in space group C2/m too but with its atoms arranged differently, lies 27 meV per atom above the crystal.", "No lower state came from starting with parallel or opposed spins."], "on_the_method": {"known_error": "On compounds with a large volume per atom in our tests, it missed measured formation enthalpies by 0.06 eV per atom and volumes by 1.7% on average. Its competing phases and elements may have used any of our builds. Put on one zero, their energies agreed within 0.13 meV per atom in nine of ten, but about one magnetic run in fifty ended in another state."}}, "run_times": {"relaxation_and_ground_state": ["The learned potential PET-MAD, first guess at the structure, which DFT may not use (5 atoms): 16 s on 4 vCPUs (AMD EPYC).", "r²SCAN+rVV10 single point, 11 runs (5 atoms): from 6 s (240 k-points, light settings) to 18 s (600 k-points) on 4 vCPUs (AMD EPYC), summing to 1.9 min.", "r²SCAN+rVV10 single point, 9 runs (10 atoms, spin-polarised, light settings): from 6 s (120 k-points) to 12 s (128 k-points) on 16 vCPUs (AMD EPYC), summing to 76 s.", "r²SCAN+rVV10 relaxation, 5 runs (5 atoms): from 9 s (288 k-points, 6 steps) to 23 s (600 k-points, 11 steps) on 16 vCPUs (AMD EPYC), summing to 94 s.", "r²SCAN+rVV10 relaxation (5 atoms, 108 k-points, 4 steps): 9 s on 4 vCPUs (AMD EPYC).", "r²SCAN+rVV10 single point with band energies (5 atoms, 384 k-points, bands at 432 k-points): 7 s on 16 vCPUs (AMD EPYC).", "r²SCAN+rVV10 single point with density of states (5 atoms, 196 k-points, 1,568-point k-mesh for the density of states): 7 s on 16 vCPUs (AMD EPYC).", "r²SCAN+rVV10+SOC single point with density of states (5 atoms, 196 k-points, 1,568-point k-mesh for the density of states): 22 s on 16 vCPUs (AMD EPYC).", "Together these used 64 vCPU-minutes."]}}